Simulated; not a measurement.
{"formula": "Ba2ZrO4", "space_group": "I4/mmm", "property": "core-level binding energy in X-ray photoemission", "of": {"line": "O 1s"}, "method": {"name": "HSE06 without the valence electrons' spin–orbit coupling, with a core electron taken out of one atom in a supercell of 56 atoms, and the valence electrons relaxed (ΔSCF)", "program": "dft", "known_error": "In our tests without moments, this calculation in HSE06 missed 25 measured lines of B to Ti by 0.45 eV on average, mostly on the low side."}, "notes": ["The hole leaves the supercell charged. The DFT code adds 0.46 eV for its periodic images, with the electrons' permittivity of 4.1 to 4.2 that it gives in r²SCAN.", "Counted from the valence band's top, an energy tells as much of that top as of the atom's charge, and a spectrum that is counted from the Fermi level would lie higher.", "The sites of O are numbered as the structure lists them, and a value without a site is the mean over its atoms.", "The energies are the calculation's own, with no measured line to set their scale. In the supercell, the DFT code's search for a lower state of the electrons was off. Satellites, vibrations and surfaces are left out.", "The remaining notes are on the crystal's structure and ground state.", "The gap in r²SCAN is typically 20 to 30% too narrow, by our tests."], "values": {"binding_energy_from_the_valence_band_top_eV": 526.09, "binding_energy_from_the_valence_band_top_by_site_eV": {"O1": 526.48, "O2": 525.7}, "counted_from": "the valence band's top"}, "structure": {"cell": {"a": 4.196, "c": 13.474}, "sites": [["Ba", "4e", 0, 0, 0.3527], ["Zr", "2a", 0, 0, 0], ["O", "4c", 0, 0.5, 0], ["O", "4e", 0, 0, 0.1572]], "relaxed_in": "r²SCAN", "starting_structure": "a calculated one from the Materials Project"}, "ground_state": {"method": "r²SCAN", "program": "dft", "energy_above_hull_meV_per_atom": 0, "magnetic_order": "none"}, "notes_on_the_results": {"notes": ["The same calculation in plain r²SCAN gives a mean of 527.49 eV. Part of that difference is the core's own, and alike in all of the element's crystals."]}, "run_times": {"this_property": ["HSE06 single point (7 atoms, 72 k-points): 9 s on 16 vCPUs (AMD EPYC).", "r²SCAN DFPT permittivity and Born charges with their ground state (7 atoms, 72 k-points, 72-point k-mesh for the density and further k-points of its own for the field's response): 15 s on 4 vCPUs (AMD EPYC).", "pydefect, image-charge correction: 2 s on 4 vCPUs (AMD EPYC).", "HSE06 ΔSCF core-level binding energy from a ground state and a spin-polarised core-hole run (56 atoms, 9 k-points): 8.1 min on 32 vCPUs (AMD EPYC).", "HSE06 ΔSCF core-level binding energy from a ground state and a spin-polarised core-hole run (56 atoms, 9 k-points): 13 min on 16 vCPUs (AMD EPYC).", "r²SCAN single point (7 atoms, 72 k-points): 5 s on 4 vCPUs (AMD EPYC).", "r²SCAN ΔSCF core-level binding energy from a ground state and a spin-polarised core-hole run, 2 runs (56 atoms, 9 k-points): 38 to 50 s each on 16 vCPUs (AMD EPYC).", "Together these used 8.3 vCPU-hours."]}}